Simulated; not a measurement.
{"formula": "Zn2Ni3O8", "space_group": "C2/m", "property": "refractive index and optical absorption", "method": {"name": "r²SCAN+U by independent particles, moved to HSE06's gap, without excitons, local fields, phonons or spin–orbit coupling", "program": "dft"}, "notes": ["The onsets share the error of HSE06's gap. In our tests on eight compounds of Cr, Fe, Co or Ni without moments, HSE06's gap was always wider than the measured one, by 0.5 to 2.3 eV, about as much as it lay above plain r²SCAN's.", "Coordinates of k are in the reciprocal axes of the conventional cell.", "The remaining notes are on the crystal's structure and ground state.", "In a compound of low-spin Fe, Co or Ni without moments, the gap in r²SCAN+U can be too wide as well as too narrow."], "caution": "Some of these results are doubtful; see the notes after them.", "structure": {"cell": {"a": 9.675, "b": 5.577, "c": 4.802, "beta": 103.52}, "sites": [["Zn", "4i", 0.2908, 0, 0.8847], ["Ni", "2a", 0, 0, 0], ["Ni", "4h", 0, 0.2516, 0.5], ["O", "4i", 0.1011, 0, 0.3791], ["O", "4i", 0.392, 0, 0.5816], ["O", "8j", 0.1132, 0.2262, 0.8712]], "relaxed_in": "r²SCAN+U (U = 2.4 eV on Ni)", "starting_structure": "a calculated one from the Alexandria database"}, "values": {"refractive_index_at_long_wavelengths": 2.78, "electronic_permittivity": 7.72, "refractive_index_at_589_nm": 3.13, "refractive_index_at_589_nm_by_polarisation": {"at 4° from a": 2.96, "along b": 3.15, "nearly perpendicular to the ab plane": 3.28}, "birefringence_at_long_wavelengths": 0.211, "birefringence_at_589_nm": 0.315, "abbe_number": null, "onset_of_direct_absorption_at_1_per_μm_eV": 2.62, "onset_above_band_gap_eV": 0.31, "onset_of_direct_absorption_at_10_per_μm_eV": 2.76, "direct_absorption_at_589_nm_per_μm": 0, "efficiency_of_an_ideal_solar_cell_0.5_μm_thick_by_direct_absorption_percent": 11.2}, "ground_state": {"method": "r²SCAN+U", "program": "dft", "energy_above_hull_meV_per_atom": 81, "magnetic_order": "none"}, "notes_on_the_results": {"notes": ["The shift to HSE06's gap, of 1.25 eV, is probably set by d or f levels. It would then be false for the other transitions, and this spectrum far from the real one.", "Every transition is moved up by 1.25 eV, which makes the least direct gap 2.34 eV, as in HSE06. The band gap in HSE06 is 2.32 eV, and without phonons nothing is absorbed between the two.", "The transition across r²SCAN+U's least direct gap, at a point near k = (0.36, 0, −0.37), is weak: its Kane energy 2|p|²/m is 0.01 eV, as a mean over polarisations. The first transition at that point whose mean Kane energy is 1 eV or more lies 2.31 eV higher.", "Some polarisation reaches 1 per μm at 2.40 eV, and at 2.71 eV all of them do, a spread of 0.31 eV. The first polarisation lies along b and the last at 14° from a, 90° apart.", "Up to 9 eV, the mean ε₂, smoothed, has peaks of 16 at 4.5 eV and 3.0 at 7.0 eV.", "The mean index rises by 0.4393 from 656 to 486 nm, for an Abbe number of 4.9, which doesn't count, since the crystal absorbs at or near those wavelengths.", "Sunlight (AM1.5G) offers 8.7 mA/cm² above the band gap of 2.32 eV, of which a film 500 nm thick on a mirror, with no reflection at its front, absorbs 6.1. With only the radiative loss of a perfect absorber with that gap, a film's efficiency would be 11.2%. That is as uncertain as the absorption near the edge.", "The shift exceeds the gap that it corrects, so the strength of the absorption near the edge is uncertain.", "If this gap lies between the filled and the empty d levels of Ni, HSE06 may overstate it, since in pyrite it sets such levels over 1 eV farther apart than GW does (Zhang and Jiang, 2021, Front. Chem. 9, 747972). The onsets would then be too high, and the index too low.", "The remaining notes are on the crystal's structure and ground state.", "Learned potentials relaxed some other structures of this formula and put them higher, and DFT didn't calculate them, so one may still be lower."], "on_the_method": {"known_error": "In our test on pyrite, in which so large a shift was set by d levels, this method put the edge of absorption over 1 eV too high."}}, "run_times": {"this_property": ["HSE06 single point with band energies (13 atoms, 135 k-points, bands at 5 k-points): 27 s on 16 vCPUs (AMD EPYC).", "r²SCAN+U single point with independent-particle optics, 2 runs (13 atoms, 320 k-points): 38 s (1 k-point for the optics, 32 empty bands) and 24 min (47 empty bands) on 4 vCPUs (AMD EPYC).", "Together these used 1.8 vCPU-hours."]}}